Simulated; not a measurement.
{"formula": "Ba2LaSbO6", "space_group": "R-3", "property": "point defect", "of": {"defect": "F on O's site"}, "method": {"name": "HSE06 supercell at one k-point, with the atoms held where r²SCAN left them after a search in PBEsol, and corrected for its size", "program": "VASP 6.6.1, with our DFT code for the band gap and the permittivities, and pydefect 0.10.1 for the correction", "known_error": "Twenty donors' levels were 0.13 eV from measured ones on average, but the eight deeper than 0.1 eV were 0.3 off and the worst 1.2."}, "notes": ["Charges from +1 to −1 were calculated, in a supercell of 60 atoms whose images lie 10.5 Å apart. There, at one mean-value k-point, away from Γ, VASP relaxed twelve defect structures with PBEsol, and then, with r²SCAN, the best at each charge that the defect held. A relaxation stops, often at its first step in the second functional, once it is predicted to gain under 4 meV more in the first or 8 meV in the second, and that gain is counted. One that runs out of steps may have up to 50 meV left. The size correction (after Kumagai and Oba) uses a static permittivity of 20 to 27 by axis.", "VASP then ran HSE06 on three of the defect's structures and on the perfect cell, with the atoms held. Those are the states that were stable in r²SCAN or might become so, and the hybrid hasn't tested any other charge. The valence-band top is the perfect cell's highest level, moved by r²SCAN's step from its k-point to the true top, and the gap of 5.9 eV is HSE06's by our DFT code. These values leave out spin–orbit coupling, which hardly changes the ground state's gap.", "Only the nearest neighbours are listed, so longer bonds may be left out.", "The remaining notes are on the crystal's structure and ground state.", "The gap in r²SCAN is typically 20 to 30% too narrow, by our tests."], "caution": "Some of these results are doubtful; see the notes after them.", "structure": {"cell": {"a": 6.14, "c": 14.852}, "sites": [["Ba", "6c", 0, 0, 0.2517], ["La", "3a", 0, 0, 0], ["Sb", "3b", 0, 0, 0.5], ["O", "18f", 0.031, 0.4669, 0.2441]], "relaxed_in": "r²SCAN", "starting_structure": "a calculated one from the Materials Project"}, "values": {"host_band_gap_eV": 5.85, "stable_charges": [1, -1], "transition_levels": [{"charges": "+1/-1", "above_valence_band_eV": 4.06, "below_conduction_band_eV": 1.79}]}, "ground_state": {"method": "r²SCAN", "program": "our DFT code", "energy_above_hull_meV_per_atom": 0, "magnetic_order": "none"}, "notes_on_the_results": {"notes": ["As the Fermi level rises through the gap, the defect's charge goes from +1 to −1. (+1/−1) lies 4.06 eV above the valence-band top and 1.79 eV below the conduction-band bottom. It takes more than one electron at once (negative U), and there the charge 0 lies 0.49 eV higher.", "Counting from the valence-band top, the study from r²SCAN's energies, in the same gap, has (+1/−1) at 4.10 eV.", "At a charge of +1, it has 1 Sb at 2.17 Å, 1 La at 2.46 Å and 2 Ba at 2.79 to 3.10 Å, where O had 1 Sb at 2.00 Å, 1 La at 2.37 Å and 2 Ba at 2.78 to 3.11 Å. At a charge of −1, it has 1 La at 2.31 Å, 2 Ba at 2.54 Å, 1 O at 2.69 Å and 1 Sb at 2.75 Å, where O had 1 Sb at 2.00 Å, 1 La at 2.37 Å and 1 Ba at 2.78 Å, and lies 1.2 Å off the site.", "Much of the conduction-band bottom lies on La, whose 4f levels r²SCAN misplaces, so the defect's levels are less sure than usual.", "HSE06 often makes so wide a gap too narrow, by a few tenths of an eV or, in the widest, by over 2 eV, so levels may lie further from one edge or both than is given, and one just inside the true gap may be missed."]}, "run_times": {"this_property": ["Our DFT code, r²SCAN single point (10 atoms, 4×4×4 k-mesh): 7 s on 4 vCPUs (AMD EPYC).", "Our DFT code, HSE06 single point with band energies (10 atoms, 3×3×3 k-mesh, bands at 1 k-point): 16 s on 16 vCPUs (AMD EPYC).", "Our DFT code, r²SCAN single point with band energies (10 atoms, 5×5×5 k-mesh, bands at 4 k-points): 10 s on 4 vCPUs (AMD EPYC).", "Our DFT code, r²SCAN DFPT Γ-point phonons, permittivity and Born charges with their ground state (10 atoms, 4×4×4 k-mesh, further k-points of its own for the field's response): 22 s on 16 vCPUs (AMD EPYC).", "pydefect, finite-size charge corrections, 13 runs: 2 to 3 s each on 4 vCPUs (AMD EPYC), summing to 29 s.", "Its runs, timed or not, include those on the perfect crystal, and the semilocal search for the defect's structures."]}}